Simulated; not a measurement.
{"formula": "Rb2Na4Co2O5", "space_group": "P4_2/mnm", "property": "electronic permittivity and Born charges", "method": {"name": "HSE06 perturbation theory, with the ions held, on the structure from r²SCAN+U (U = 2.3 eV on Co), in its magnetic order and averaged over that order's domains", "program": "dft", "known_error": "In our tests of HSE06 on 15 magnetic insulators, beside four in which it gave no value or didn't finish, the electronic permittivity was typically 6% from the measured one, and no crystal's mean error was much over 10%, except in two compounds of Eu, whose values were 20 and 51% too high."}, "notes": ["The indices and the reflectance, at normal incidence, hold well below the gap and above the vibrations, and the polarisability is by Clausius and Mossotti's relation. A single permittivity is a mean over directions, and the single index and the reflectance follow from the mean electronic permittivity. The principal indices are listed lowest first, and the birefringence is their spread.", "Tensors have x along a and y in the plane of a and b, and a Born tensor is that of the atom at its site's listed position, with a row for each direction of the field. An element's sites are numbered in the structure's order.", "The structure's stability wasn't tested in HSE06.", "The remaining notes are on the crystal's structure and ground state.", "In our tests on oxides, the gap in r²SCAN with a U missed measured ones by 0.5 eV on average, and was about as often too wide as too narrow.", "r²SCAN+U can choose the wrong magnetic order, or give one to a crystal that really has none."], "values": {"electronic_permittivity": 3.1, "refractive_index": 1.76, "principal_refractive_indices": [1.756, 1.756, 1.773], "birefringence": 0.016, "reflectance_below_the_gap": 0.076, "electronic_polarisability_Å3_per_formula_unit": 20.7, "electronic_permittivity_tensor": [[3.08, 0, 0], [0, 3.08, 0], [0, 0, 3.14]], "born_charges_e": [{"site": "Rb", "mean": 1.19, "tensor": [[1.27, 0.12, 0], [0.12, 1.27, 0], [0, 0, 1.05]]}, {"site": "Na1", "mean": 1.07, "tensor": [[1.08, -0.09, 0], [0.09, 1.08, 0], [0, 0, 1.06]]}, {"site": "Na2", "mean": 1.0, "tensor": [[0.96, 0.02, 0], [0.02, 0.96, 0], [0, 0, 1.1]]}, {"site": "Co", "mean": 1.34, "tensor": [[0.6, -1.13, 0], [-1.13, 0.6, 0], [0, 0, 2.82]]}, {"site": "O1", "mean": -1.92, "tensor": [[-2.13, 0.91, 0], [0.91, -2.13, 0], [0, 0, -1.49]]}, {"site": "O2", "mean": -1.83, "tensor": [[-1.42, -0.28, -0.4], [-0.28, -1.42, -0.4], [-0.18, -0.18, -2.64]]}]}, "structure": {"cell": {"a": 6.44, "c": 10.134}, "sites": [["Rb", "4f", 0.304, 0.304, 0], ["Na", "4d", 0, 0.5, 0.25], ["Na", "4e", 0, 0, 0.2234], ["Co", "4g", 0.2098, 0.7902, 0], ["O", "2a", 0, 0, 0], ["O", "8j", 0.2213, 0.2213, 0.3322]], "relaxed_in": "r²SCAN+U (U = 2.3 eV on Co)", "starting_structure": "a measured one from the Crystallography Open Database"}, "ground_state": {"method": "r²SCAN+U", "program": "dft", "energy_above_hull_meV_per_atom": 0, "magnetic_order": "antiferromagnetic"}, "run_times": {"this_property": ["HSE06 single point (26 atoms, 18 k-points, spin-polarised): 5.5 min on 16 vCPUs (AMD EPYC).", "HSE06 DFPT permittivity and Born charges with their ground state (26 atoms, 18 k-points, further k-points of its own for the field's response, spin-polarised): 6.2 min on 32 vCPUs (AMD EPYC).", "Together these used 4.8 vCPU-hours."]}}